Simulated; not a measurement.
{"formula": "NiTiTe2", "space_group": "Pmna", "property": "optical response and colour of a metal", "method": {"name": "r²SCAN+rVV10", "program": "dft", "known_error": "In our tests on 21 metals, its reflectance near 633 nm missed the measured one by 4 percentage points in the median, but by 19 to 28 in copper, TiN and AuAl₂, and in an earlier test by 38 in VN."}, "notes": ["The spectrum is that of independent particles, without local fields or spin–orbit coupling. The free electrons' damping isn't calculated, but taken as 0.1 eV. The transitions between bands are smeared by 0.1 eV, and their lifetimes, which would smooth peaks and dips, are left out.", "A reflectance is a flat surface's at normal incidence, and the colour is that of its mirror reflection in daylight. They and ε are means over polarisations. The film is free-standing and has that mean ε, and the sunlight is AM1.5G. The sphere is far smaller than the wavelength, and a value for a range is a mean over photon energy. The dip is the lowest clear local minimum from 390 to 750 nm, and its place is only rough.", "Local fields would change ε most for light polarised perpendicular to its layers.", "The lowest plasmon is taken as the first energy at which ε₁ rises through zero with an ε₂ under 2, or under 5 if that zero is sharp. The strongest peak of energy loss can lie far higher. Over 8 eV ε₁ often grazes zero, so the plasmon can be many eV wide, and another zero could have counted. Its energy hasn't been tested against measurement."], "values": {"unscreened_plasma_energy_of_free_electrons_eV": 1.82, "least_unscreened_plasma_energy_over_polarisations_eV": 0.96, "polarisation_of_plasmon_and_onset": "along a", "lowest_plasmon_eV": 17.83, "interband_onset_eV": null, "reflectance_percent": {"450 nm": 42, "550 nm": 43, "633 nm": 44, "650 nm": 43}, "permittivity_at_633_nm": {"ε1": 7.6, "ε2": 15}, "dip_in_reflectance": {"wavelength_nm": 480, "reflectance_percent": 40}, "interband_ε2": {"0.5 eV": 18, "0.75 eV": 21, "1 eV": 12, "1.25 eV": 14, "1.5 eV": 14, "2 eV": 15, "3 eV": 13, "5 eV": 7.6}, "colour_CIELAB": {"L*": 71, "a*": 2, "b*": 1, "C*": 2}, "sunlight_absorbed_by_an_opaque_piece_percent": 57, "daylight_through_a_10_nm_film_percent": 33, "width_of_hyperbolic_range_eV": 0.0, "absorption_of_a_small_sphere_in_water_um2_per_um3": {"400 to 700 nm": 13, "700 to 1350 nm": 4.9}, "mean_interband_ε2_from_800_to_2500_nm": 16}, "structure": {"cell": {"a": 7.829, "b": 7.278, "c": 6.374}, "sites": [["Ni", "4h", 0, 0.119, 0.1386], ["Ti", "4e", 0.2849, 0, 0], ["Te", "4g", 0.25, 0.3134, 0.25], ["Te", "4h", 0, 0.2134, 0.7477]], "relaxed_in": "r²SCAN+rVV10", "starting_structure": "a calculated one from the Open Quantum Materials Database"}, "ground_state": {"method": "r²SCAN+rVV10", "program": "dft", "energy_above_hull_meV_per_atom": 0, "magnetic_order": "none"}, "notes_on_the_results": {"notes": ["The free electrons' plasma energy is 1.82 eV (2.5 along a, 1.0 along b and 1.7 along c). The plasmon is given for light polarised along a, where the crystal conducts best. That polarisation's ε₁ first rises through zero at 0.48 eV, but with an ε₂ of 24 that is too damped to count as a plasmon. The lowest zero that is sharp, or has little loss, is the plasmon at 17.83 eV.", "Up to 8 eV, the mean ε₂ of the transitions between bands has a local peak of 8.1 at 4.7 eV. For light polarised along a, the ε₂ of the transitions between bands is already over 1 at 0.3 eV, the lowest energy that is looked at, so no onset is given. A clear window, in which it stays under 1 just above the plasmon, is looked for only where the plasmon lies under 5 eV.", "At 633 nm, by axis, ε is 7.4 + 18i along a, 11 + 6.8i along b and 4.6 + 21i along c. Depending on the polarisation, it reflects 47% along a, 33% along b and 51% along c, a contrast of 18 points.", "The absorption of a small sphere of it in water has no strong, clear peak between 0.5 and 5 eV, but rises to 50 μm² per μm³ by 5 eV. The sphere's plasmon needs ε₁ near −3.5 and a small ε₂.", "From 2.96 eV to 3.93 eV, ε₁ is negative for one polarisation and positive for another, and that is the widest of several such stretches. But to count as hyperbolic it has to be larger in size than ε₂ in both, and no such range is 0.05 eV wide. Within that stretch it comes nearest at 3.36 eV, where ε is −2.7 + 9.6i along a, 3.9 + 8.1i along b and 0.00 + 9.8i along c."]}, "run_times": {"this_property": ["r²SCAN+rVV10 single point with independent-particle optics (16 atoms, 160 k-points, 80-point k-mesh for the optics, 267 bands, k·p interpolation between the k-points): 3.0 min on 16 vCPUs (Intel Xeon)."]}}